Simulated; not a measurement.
{"formula": "Sr3Cu4Sn4", "space_group": "I-43m", "property": "relaxed structure and formation energy", "method": {"name": "r²SCAN", "program": "dft", "known_error": "On alloys and other crystals with few anions or none in our tests, it missed measured formation enthalpies by 0.05 eV per atom and volumes by 1.5% on average. Its competing phases and elements may have used any of our builds. Put on one zero, their energies agreed within 0.13 meV per atom in nine of ten, but about one magnetic run in fifty ended in another state."}, "notes": ["A learned potential took the relaxation's first steps, and DFT finished it. No distortion of lower symmetry was looked for, except any that an order of spins or orbitals brings, so the crystal may be unstable against one.", "The values with spin–orbit coupling rest on a further run, with no atom moved. All the others leave it out.", "The hull is built from a list of measured and predicted phases of these elements, in the same method. Most of those were relaxed by a learned potential and then loosely by DFT, which in a few left the potential's cell as it was.", "In our tests the cohesive energies of 22 transition metals missed by 0.4 eV per atom on average, and a compound carries its elements' errors in proportion.", "The states at the Fermi level are averaged over about 0.1 eV.", "The formation energy is relative to fcc Sr (ferromagnetic in r²SCAN, unlike the real metal; the moments lower that metal by about 8 meV per Sr atom), fcc Cu and grey Sn.", "Our list of phases has no other structure of this formula, so none was compared.", "r²SCAN puts grey tin, the reference for Sn, about 0.1 eV per atom too far below white tin, the metal (against the real difference in Mehl et al., arXiv:2010.07168). So a metal's formation energy can be about 0.1 eV too high for each Sn atom, as our fit to measured intermetallics also finds, with a wide scatter. That changes its energy above the hull only where elemental Sn is a competing phase."], "structure": {"cell": {"a": 8.079}, "sites": [["Sr", "6b", 0, 0.5, 0.5], ["Cu", "8c", 0.1174, 0.1174, 0.1174], ["Sn", "8c", 0.3025, 0.3025, 0.3025]], "relaxed_in": "r²SCAN", "before_relaxation": {"source": "a calculated one from the Alexandria database", "space_group": "I-43m", "cell": {"a": 8.152}, "sites": [["Sr", "6b", 0, 0.5, 0.5], ["Cu", "8c", 0.1166, 0.1166, 0.1166], ["Sn", "8c", 0.301, 0.301, 0.301]]}}, "values": {"formation_energy_eV_per_atom": -0.34, "energy_above_hull_meV_per_atom": 119, "cohesive_energy_eV_per_atom": 3.43, "band_gap_eV": 0.0, "states_at_fermi_level_per_eV_per_atom": 0.44, "unenhanced_sommerfeld_coefficient_mJ_per_K2_per_mol_of_atoms": 1.03, "density_g_per_cm3": 6.25, "volume_Å3_per_atom": 23.97, "magnetic_order": "none", "formation_energy_with_spin_orbit_eV_per_atom": -0.341, "band_gap_with_spin_orbit_eV": 0.0, "states_at_fermi_level_with_spin_orbit_per_eV_per_atom": 0.43, "dimensions_of_bonding": 3, "is_polar": false, "nearest_neighbours_Å": {"Cu–Sn": 2.59, "Sr–Sn": 3.33}, "neighbours": {"Sr": "8 Sn (4 at 3.33 and 4 at 3.81 Å), 4 Cu at 3.37 Å and 4 Sr at 4.04 Å", "Cu": "4 Sn (1 at 2.59 and 3 at 2.70 Å), 3 Cu at 2.68 Å and 3 Sr at 3.37 Å", "Sn": "4 Cu (1 at 2.59 and 3 at 2.70 Å) and 6 Sr (3 at 3.33 and 3 at 3.81 Å)"}, "lowest_mixture_of_other_formulas": [{"formula": "SrCu2Sn2", "space_group": "C2/m", "share_of_atoms": 0.455, "formation_energy_eV_per_atom": -0.374, "structure_is_from": "the Materials Project"}, {"formula": "SrSn", "space_group": "Cmcm", "share_of_atoms": 0.364, "formation_energy_eV_per_atom": -0.795, "structure_is_from": "the Materials Project"}, {"formula": "Cu", "share_of_atoms": 0.182}], "energy_above_that_mixture_meV_per_atom": 119}, "notes_on_the_results": {"notes": ["No lower state came from starting with parallel or opposed spins."]}, "run_times": {"relaxation_and_ground_state": ["The learned potential PET-MAD, first guess at the structure, which DFT may not use (11 atoms): 19 s on 4 vCPUs (AMD EPYC).", "r²SCAN single point, 10 runs: from 16 s (11 atoms, 5×5×5 k-mesh, spin-polarised, light settings) to 65 s (22 atoms, 54 k-points, spin-polarised, light settings) on 4 vCPUs (Intel Xeon), summing to 4.8 min.", "r²SCAN single point, 2 runs (22 atoms, spin-polarised, light settings): 47 s (108 k-points) and 71 s (54 k-points) on 16 vCPUs (Intel Xeon).", "r²SCAN relaxation (11 atoms, 6×6×6 k-mesh, 4 steps): 13 s on 16 vCPUs (Intel Xeon).", "r²SCAN single point with band energies (11 atoms, 6×6×6 k-mesh, bands at 50 k-points): 68 s on 4 vCPUs (Intel Xeon).", "r²SCAN single point with density of states (11 atoms, 5×5×5 k-mesh, 10×10×10 k-mesh for the density of states): 30 s on 4 vCPUs (Intel Xeon).", "r²SCAN+SOC single point with density of states (11 atoms, 5×5×5 k-mesh, 10×10×10 k-mesh for the density of states): 21 s on 16 vCPUs (AMD EPYC).", "Together these used 67 vCPU-minutes."]}}